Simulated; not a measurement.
{"formula": "WOCl4", "space_group": "I4", "property": "the optical frequencies, with the atoms that move in each", "method": {"name": "lattice dynamics at Γ, starting from the crystal as relaxed in PBE+U (U = 6.2 eV on W)", "program": "our DFT code", "run_in": "PBE+U", "as_run": ["Our DFT code calculated the vibrations at Γ by perturbation theory in PBE+U, for the relaxed crystal."], "in_general": "The harmonic frequencies at the zone centre of the primitive cell are calculated in the ground state's own method and magnetic order, for a metal or an insulator. They leave out the longitudinal shift, anharmonicity and the rest of the zone, so they can't show that a crystal is stable. Against 15 or more crystals' measurements, r²SCAN's and HSE06's highest frequency was typically 2 or 3% off, more if soft. Our DFT code gives the force constants, or VASP the forces on displaced atoms, from which our own scripts take them. The scripts impose the crystal's symmetry and the acoustic sum rule, and find the modes."}, "notes": ["Our DFT code calculated the vibrations at Γ by perturbation theory in PBE+U, for the relaxed crystal."], "caution": "Some of these results are doubtful; see the notes after them.", "structure": {"cell": {"a": 9.72, "c": 3.973}, "sites": [["W", "2a", 0, 0, 0], ["O", "2a", 0, 0, 0.4384], ["Cl", "8c", 0.0506, 0.7696, 0.9237]], "relaxed_in": "PBE+U (U = 6.2 eV on W)", "starting_structure": "a measured one from the Crystallography Open Database"}, "values": {"lowest_optical_vibration_at_Γ_in_cm⁻¹": 19, "highest_vibration_at_Γ_without_the_longitudinal_shift_in_cm⁻¹": 799}, "notes_on_the_results": {"notes": ["Optical vibrations at Γ in cm⁻¹, each with the element that has the largest share of its kinetic energy: 19 (100% Cl), 94 (100% Cl), 115 (×2, 94% Cl), 130 (×2, 85% Cl), 158 (60% Cl), 194 (100% Cl), 314 (100% Cl), 330 (×2, 87% O), 355 (×2, 78% Cl), 376 (99% Cl), 799 (94% O). In a polar crystal these are the transverse frequencies.", "The lowest frequency is too near zero to tell whether the crystal would distort, since for such a vibration a real one under 20 cm⁻¹ can't be told from an imaginary one.", "Each element's frequency in cm⁻¹, if one of its atoms moved in every primitive cell, all in step, with the other atoms held, as a root mean square over sites and directions: W 207, O 516 and Cl 215. That leaves out the forces between an atom and its own copies, the nearest 4.0 Å away, so an atom that moved alone could be far faster. The root mean square of all the frequencies at Γ, with the three acoustic ones as zero, is 287 cm⁻¹."], "on_the_method": {"caveats": ["The lowest frequency is too near zero to tell whether the crystal would distort, since for such a vibration a real one under 20 cm⁻¹ can't be told from an imaginary one.", "Its layers, chains or molecules are all but unbound in this functional, so its volume probably depends on where the relaxation stopped."]}}, "run_times": {"this_calculation": ["Our DFT code, PBE+U DFPT Γ-point phonons with their ground state (6 atoms, 81 k-points): 29 s on 4 vCPUs (AMD EPYC)."]}}